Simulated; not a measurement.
{"formula": "Cm5PS4", "space_group": "R-3m", "property": "band gap", "method": {"name": "HSE06, without phonons or spin–orbit coupling", "program": "dft", "known_error": "In our tests HSE06 left no gap in two magnets that are measured to have one of about 1 eV or more."}, "notes": ["The calculation keeps the crystal's symmetry, so it could miss a gap that needs orbitals or charges to order, or atoms to pair.", "The remaining notes are on the crystal's structure and ground state.", "Nearly all the compounds of Cm from which the hull is built are copies of like elements' compounds, so a missing competing phase is likelier than usual.", "r²SCAN can choose the wrong magnetic order in a metal."], "caution": "The crystal's structure or ground state is in some doubt; see the notes after the results.", "structure": {"cell": {"a": 4.011, "c": 48.877}, "sites": [["Cm", "3a", 0, 0, 0], ["Cm", "6c", 0, 0, 0.1995], ["Cm", "6c", 0, 0, 0.399], ["P", "3b", 0, 0, 0.5], ["S", "6c", 0, 0, 0.0988], ["S", "6c", 0, 0, 0.3004]], "relaxed_in": "r²SCAN", "starting_structure": "a guess, made by putting other elements into another crystal's structure, with its cell estimated from like compounds, by learned potentials and a fit to DFT's volumes"}, "values": {"band_gap_eV": 0.0}, "ground_state": {"method": "r²SCAN", "program": "dft", "energy_above_hull_meV_per_atom": 11, "band_gap_eV": 0.0, "band_gap_with_spin_orbit_eV": 0.0, "magnetic_order": "antiferromagnetic"}, "notes_on_the_results": {"notes": ["The remaining notes are on the crystal's structure and ground state.", "In its magnetic order, a distortion strains the crystal by up to 0.6%, which is averaged out in the structure that is given."]}, "run_times": {"this_property": ["HSE06 single point with band energies, 2 runs (20 atoms, 49 k-points, bands at 12 k-points, spin-polarised): 17 to 21 min each on 32 vCPUs (Intel Xeon).", "PBEsol+U single point, 3 runs (20 atoms, 15 k-points, spin-polarised): 28 to 45 s each on 4 vCPUs (Intel Xeon), summing to 1.7 min.", "PBEsol+U search for the lowest filling of the orbitals (20 atoms, 15 k-points, spin-polarised, light settings): 35 s on 4 vCPUs (Intel Xeon).", "Together these used 20 vCPU-hours."]}}